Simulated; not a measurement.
{"formula": "Sc4RhGa3", "space_group": "Pmm2", "property": "plasma frequency and Fermi velocity", "method": {"name": "r²SCAN", "program": "The DFT code and BoltzTraP2 26.3.1", "known_error": "In our tests on 28 metals, its plasma frequencies missed the measured ones by 13% in the median and were mostly too high, most of all in the magnets Fe and FeSn, at 1.7 and 2.6 times the measured."}, "notes": ["BoltzTraP2 interpolated the bands from 240 irreducible k-points. The sums over the Fermi surface are at 300 K, without spin–orbit coupling. The plasma frequency is Drude's, unscreened. All electrons are taken to have one mean free path λ, which isn't calculated. Correlations that make electrons heavier are left out."], "caution": "The crystal's structure or ground state is in some doubt; see the notes after the results.", "structure": {"cell": {"a": 3.463, "b": 4.212, "c": 10.426}, "sites": [["Sc", "1a", 0, 0, 0], ["Sc", "1b", 0, 0.5, 0.318], ["Sc", "1c", 0.5, 0, 0.5297], ["Sc", "1d", 0.5, 0.5, 0.8052], ["Rh", "1a", 0, 0, 0.7449], ["Ga", "1b", 0, 0.5, 0.5842], ["Ga", "1c", 0.5, 0, 0.2394], ["Ga", "1d", 0.5, 0.5, 0.0879]], "relaxed_in": "r²SCAN", "starting_structure": "a calculated one from the Alexandria database"}, "values": {"plasma_frequency_eV": 3.09, "rms_fermi_velocity_1e5_m_per_s": 3.39, "resistivity_times_mean_free_path_1e-16_ohm_m2": 19.8, "lowest_plasma_frequency_eV": 1.51, "highest_plasma_frequency_eV": 4.47, "resistivity_times_mean_free_path_along_best_axis_1e-16_ohm_m2": 10.5, "resistivity_times_mean_free_path_along_worst_axis_1e-16_ohm_m2": 68.2}, "ground_state": {"method": "r²SCAN", "program": "dft", "energy_above_hull_meV_per_atom": 49, "magnetic_order": "none"}, "notes_on_the_results": {"notes": ["The plasma frequency is 4.47 eV along a, 2.52 along b and 1.51 along c, with a root mean square of 3.09. On their own k-mesh, these sums have 0.60 states per eV and atom at the Fermi level.", "The resistivity times λ is 10.5 × 10⁻¹⁶ Ω m² along a, 24.0 along b and 68.2 along c, with a harmonic mean of 19.8.", "The remaining notes are on the crystal's structure and ground state.", "Another structure of this formula, one from Alexandria in space group P4/mmm, lies 17 meV per atom below the crystal."]}, "run_times": {"this_property": ["r²SCAN single point with band energies (8 atoms, 294 k-points, bands at 100 k-points): 50 s on 4 vCPUs (Intel Xeon).", "r²SCAN single point with band energies, 2 runs (8 atoms, 294 k-points): 12 s (bands at 240 k-points) and 13 s (bands at 320 k-points) on 16 vCPUs (AMD EPYC).", "BoltzTraP2, band interpolation and Boltzmann transport, 2 runs (8 atoms, 8 bands): 3 s (100 irreducible k-points) and 4 s (240 irreducible k-points) on 4 vCPUs (AMD EPYC).", "Together these used 10 vCPU-minutes."]}}